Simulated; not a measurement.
{"formula": "Dy2O3", "space_group": "Ia-3", "property": "the gap and the moments in HISS, a hybrid with two range separations", "method": {"name": "a middle-range hybrid, starting from the crystal as relaxed in r²SCAN", "program": "dft", "run_in": "HISS", "in_general": "HISS has exact exchange only at middle range (Lucero et al., 2012). Spin–orbit coupling and zero-point motion are left out. Allowing for those, in our tests it usually beat HSE06 in main-group semiconductors above 1.5 eV (tetrahedral ones mostly within 0.3), copper and silver halides, and wide-gap ionic crystals, though there it stays too narrow. Narrower gaps were too wide, and transition-metal oxides' by up to 3 eV. The DFT code gives the levels and the moments, and our own scripts find the band edges among them.", "caveats": ["The 4f electrons of Dy are held in the core, so these bands lack their levels, some of which may really lie inside a gap.", "The authors of HISS fitted its three parameters partly to the band gaps of a small set of solids, and this crystal may have been among them.", "Our PAW files hold the 4f electrons of Dy in the core, as those of a trivalent ion, so its 4f moments and levels are left out unless a method treats that shell by name."]}, "notes": ["The DFT code calculated the crystal as relaxed in r²SCAN, with no atom moved, in HISS, which has exact exchange only at middle range, on PBE: at most 36%, where two electrons are 0.8 Å apart, and none where they meet or are far apart.", "The 4f electrons of Dy are held in the core, so these bands lack their levels, some of which may really lie inside a gap."], "values": {"band_gap_by_HISS_in_eV": 6.26, "excess_of_the_least_direct_gap_over_the_band_gap_by_HISS_in_eV": 0.03}, "structure": {"cell": {"a": 10.598}, "sites": [["Dy", "8a", 0, 0, 0], ["Dy", "24d", 0.2825, 0, 0.25], ["O", "48e", 0.0986, 0.141, 0.6295]], "relaxed_in": "r²SCAN", "starting_structure": "a calculated one from the Materials Project"}, "notes_on_the_results": {"notes": ["Band gap (HISS): 6.26 eV, indirect, from a point near k = (0.5, 0, 0) to Γ. At their nearest, the two edges' k-points lie 0.30 Å⁻¹ apart. The least direct gap is 6.29 eV, at Γ. r²SCAN's own gap is 4.50 eV, and its least direct gap is 4.52 eV. Here k is in the reciprocal axes of the conventional cell."]}, "run_times": {"this_calculation": ["HISS single point with band energies (40 atoms, 2×2×2 k-mesh, bands at 2 k-points): 2.6 min on 16 vCPUs (AMD EPYC)."]}}